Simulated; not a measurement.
{"formula": "Ag2GeSbTe4", "space_group": "P2/m", "property": "optical response and colour of a metal", "method": {"name": "r²SCAN+rVV10", "program": "dft", "known_error": "In our tests on 21 metals, its reflectance near 633 nm missed the measured one by 4 percentage points in the median, but by 19 to 28 in copper, TiN and AuAl₂, and in an earlier test by 38 in VN."}, "notes": ["The spectrum is that of independent particles, without local fields or spin–orbit coupling. The free electrons' damping isn't calculated, but taken as 0.1 eV. The transitions between bands are smeared by 0.1 eV, and their lifetimes, which would smooth peaks and dips, are left out.", "A reflectance is a flat surface's at normal incidence, and the colour is that of its mirror reflection in daylight. They and ε are means over polarisations. The film is free-standing and has that mean ε, and the sunlight is AM1.5G. The sphere is far smaller than the wavelength, and a value for a range is a mean over photon energy.", "r²SCAN+rVV10 puts the filled d bands of Ag too high, so any transitions from them begin too low, in a true metal by some tenths of an eV.", "The lowest plasmon is taken as the first energy at which ε₁ rises through zero with an ε₂ under 2, or under 5 if that zero is sharp. The strongest peak of energy loss can lie far higher. Over 8 eV ε₁ often grazes zero, so the plasmon can be many eV wide, and another zero could have counted. Its energy hasn't been tested against measurement."], "values": {"unscreened_plasma_energy_of_free_electrons_eV": 4.36, "least_unscreened_plasma_energy_over_polarisations_eV": 3.98, "polarisation_of_plasmon_and_onset": "in the direction in which the crystal conducts best", "lowest_plasmon_eV": 15.76, "interband_onset_eV": null, "reflectance_percent": {"450 nm": 71, "550 nm": 64, "633 nm": 58, "650 nm": 57}, "permittivity_at_633_nm": {"ε1": 21, "ε2": 35}, "interband_ε2": {"0.5 eV": 4.8, "0.75 eV": 6.9, "1 eV": 15, "1.25 eV": 22, "1.5 eV": 29, "2 eV": 37, "3 eV": 21, "5 eV": 2.2}, "colour_CIELAB": {"L*": 84, "a*": -2, "b*": -6, "C*": 7}, "sunlight_absorbed_by_an_opaque_piece_percent": 41, "daylight_through_a_10_nm_film_percent": 8, "width_of_hyperbolic_range_eV": 0.0, "absorption_of_a_small_sphere_in_water_um2_per_um3": {"400 to 700 nm": 6.5, "700 to 1350 nm": 3.1}, "mean_interband_ε2_from_800_to_2500_nm": 16}, "structure": {"cell": {"a": 7.293, "b": 4.213, "c": 7.269, "beta": 109.53}, "sites": [["Ag", "1a", 0, 0, 0], ["Ag", "1e", 0.5, 0.5, 0], ["Ge", "1f", 0, 0.5, 0.5], ["Sb", "1g", 0.5, 0, 0.5], ["Te", "2m", 0.2444, 0, 0.7535], ["Te", "2n", 0.24, 0.5, 0.2422]], "relaxed_in": "r²SCAN+rVV10", "starting_structure": "a calculated one from the Alexandria database"}, "ground_state": {"method": "r²SCAN+rVV10", "program": "dft", "energy_above_hull_meV_per_atom": 18, "magnetic_order": "none"}, "notes_on_the_results": {"notes": ["The free electrons' plasma energy is 4.36 eV (4.6 along a, 4.5 along b and 4.0 perpendicular to the ab plane). The plasmon is given for light polarised in the direction in which the crystal conducts best. That polarisation's ε₁ first rises through zero at 0.74 eV, but with an ε₂ of 11 that is too damped to count as a plasmon. The lowest zero that is sharp, or has little loss, is the plasmon at 15.76 eV.", "Up to 8 eV, the mean ε₂ of the transitions between bands has local peaks of 47 at 2.3 eV and 5.5 at 7.3 eV. For light polarised in the direction in which the crystal conducts best, the ε₂ of the transitions between bands is already over 1 at 0.3 eV, the lowest energy that is looked at, so no onset is given. A clear window, in which it stays under 1 just above the plasmon, is looked for only where the plasmon lies under 5 eV.", "At 633 nm, depending on the polarisation, the reflectance runs from 57 to 60%, a contrast of 2 points by the unrounded values.", "Between 0.5 and 5 eV, a small sphere of it in water absorbs with its most prominent peak at 0.71 eV, where its cross-section for each volume is 6.5 μm² per μm³ and ε is 0.04 + 9.8i for the polarisation that absorbs most. By 5 eV that cross-section has risen further, to 245. The sphere's plasmon needs ε₁ near −3.5 and a small ε₂.", "From 6.51 eV to 6.88 eV, ε₁ is negative for one polarisation and positive for another, and that is the widest of several such stretches. But to count as hyperbolic it has to be larger in size than ε₂ in both, and no such range is 0.05 eV wide. Within that stretch it comes nearest at 6.61 eV, where ε is −0.28 + 3.1i along b and 0.28 + 2.9i nearly perpendicular to the ab plane."]}, "run_times": {"this_property": ["r²SCAN+rVV10 single point with independent-particle optics (8 atoms, 250 k-points, 125 bands, k·p interpolation between the k-points): 36 s on 16 vCPUs (AMD EPYC)."]}}